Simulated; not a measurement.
{"material": "amorphous Al₃₈Si₂₈Sr₂₀Hf₁₄ oxynitride with 22% N", "family": "amorphous high-κ oxides", "design": {"base": "Al", "second": "Hf", "second_percent": 14, "third": "Sr", "third_percent": 20, "fourth": "Si", "fourth_percent": 28, "nitrogen": 22}, "nominal_atomic_percent": {"Al": 15.51, "Hf": 5.71, "N": 13.02, "O": 46.17, "Si": 11.43, "Sr": 8.16}, "method": "One cell of this glass, which learned potentials quenched from the melt and DFT then relaxed. One cell's values scatter about the glass's. Springs kept the hot anions from pairing. So fast a quench leaves more disorder than a real glass has, and the composition may really crystallise or unmix. VASP then calculated the cells in r²SCAN+rVV10 at one k-point, without spin. A cell counts as relaxed if no force is over 0.15 eV/Å. A learned potential proposes how the ions follow a strain or a field, and directions in which it slides are pinned. That can leave one cell's modulus a fifth too high. The moduli are Voigt's averages, an upper bound. Neighbours are counted within 1.32 times the cation's usual distance to its three nearest anions, and their means are over the cations. The mean bond length averages each kind of bond's median. The formation energy is from the elements' crystals and molecules, whose runs had their own cutoff and k-meshes, with no correction. The electrons' responses are plain r²SCAN's. The spectrum is of independent electrons on a finer mesh, with the empty bands raised by HSE06's shift. Tauc's line is fitted where α is 30,000 to 200,000 per cm, and no gap is given where it ends well below the cells' lowest transitions. The index is at 633 nm, from ε∞ in a finite field, with that spectrum's dispersion.", "check_against_measurements": {"summary": "Against measurements on dense films and bulk glasses of oxides and oxynitrides, this method's mean error, and its root-mean-square error in a change, were: density 1% low and 5% (45 cases); Young's modulus 18% low and 21% (29 cases); index 1% high and 3% (34 cases); dielectric constant κ 3% low and 37% (76 cases); Tauc gap 13% low and 23% (31 cases, and 1 with no value). Over amorphous materials of all sorts, they were 1% high and 2% for 50 bond lengths, and 1% high and 13% for 53 coordination numbers. No formation energy or thermal conductivity was compared.", "properties": {"density": {"bar": "met", "least_change_taken_as_resolved": "12%"}, "Young's modulus": {"bar": "missed, with an error in a change of 21% (23% among films), against a bar of 11% and 64% for predicting no change", "least_change_taken_as_resolved": "26%"}, "refractive index": {"bar": "missed, with an error in a change of 4.1% among films, against a bar of 3.5% and 19% for predicting no change", "least_change_taken_as_resolved": "7%"}, "dielectric constant κ": {"bar": "missed, with an error in a change of 37% (45% among films), against a bar of 15% and 90% for predicting no change", "least_change_taken_as_resolved": "57%"}, "Tauc gap": {"bar": "missed, with an error in a change of 23%, against a bar of 9% and 39% for predicting no change", "least_change_taken_as_resolved": "26%"}, "mean bond length": {"bar": "missed, with an error in a change of 2.7% among films, against a bar of 2% and 22% for predicting no change", "least_change_taken_as_resolved": "4%"}, "mean coordination number": {"bar": "missed, with an error in a change of 13% (15% among films), against a bar of 10% and 69% for predicting no change", "least_change_taken_as_resolved": "17%"}}}, "atoms_in_the_cell": {"Al": 15, "Hf": 6, "N": 13, "O": 47, "Si": 12, "Sr": 8}, "density_g_per_cm3": 4.259, "youngs_modulus_gpa": 85.236, "mean_coordination": 4.829, "mean_bond_length_angstrom": 2.042, "formation_energy_ev_per_atom": -2.789, "static_dielectric_constant": 12.225, "refractive_index": 1.8, "tauc_gap_ev": 4.109, "bulk_modulus_gpa": 72.063, "shear_modulus_gpa": 32.711, "electronic_dielectric_constant": 3.154, "hse06_gap_between_levels_at_gamma_ev": 3.876, "failures": [], "structure_from_the_learned_potential": {"cubic_cell_side_angstrom": 11.095, "positions_angstrom": {"Al": [[10.739, 4.211, 7.802], [7.976, 6.186, 0.305], [8.066, 2.582, 6.518], [3.845, 5.446, 7.027], [5.173, 2.495, 6.378], [5.693, 9.442, 5.017], [0.343, 9.168, 3.836], [9.981, 10.45, 9.85], [1.248, 10.028, 0.387], [1.041, 1.466, 9.218], [5.484, 7.656, 7.801], [9.391, 2.277, 9.382], [5.161, 0.3, 1.815], [2.548, 7.232, 4.836], [7.856, 8.538, 9.459]], "Hf": [[8.69, 1.401, 1.251], [7.213, 3.373, 3.722], [10.289, 3.797, 1.6], [2.209, 3.133, 7.062], [4.68, 9.158, 10.903], [1.952, 4.654, 10.136]], "N": [[8.313, 3.35, 2.082], [10.737, 1.759, 2.162], [0.558, 3.968, 6.217], [4.739, 7.316, 1.024], [5.872, 7.99, 3.735], [8.638, 10.035, 8.739], [3.658, 10.335, 8.997], [0.455, 10.0, 2.098], [5.101, 9.245, 6.801], [8.997, 7.446, 10.421], [6.834, 0.784, 2.361], [2.622, 4.802, 8.218], [0.827, 6.337, 10.3]], "O": [[6.318, 5.186, 3.574], [9.122, 10.998, 3.002], [8.093, 1.593, 4.734], [4.767, 9.663, 1.907], [0.643, 3.246, 9.054], [3.279, 7.706, 3.27], [9.253, 3.213, 7.858], [7.265, 10.232, 4.768], [10.029, 5.638, 8.559], [7.633, 6.796, 1.908], [4.615, 7.433, 9.519], [4.549, 0.919, 6.916], [1.22, 4.12, 0.942], [6.64, 9.021, 10.666], [1.788, 5.699, 4.343], [6.088, 11.084, 8.741], [4.545, 10.745, 4.434], [5.468, 5.955, 7.342], [7.189, 7.728, 8.09], [0.31, 9.516, 10.069], [0.217, 11.003, 4.434], [3.884, 5.082, 10.779], [1.848, 0.568, 10.636], [5.474, 2.235, 4.628], [1.538, 8.646, 4.977], [9.276, 10.857, 0.287], [4.011, 1.409, 2.567], [3.486, 2.144, 9.536], [6.447, 5.61, 10.654], [10.445, 6.146, 5.366], [7.801, 1.551, 9.763], [9.756, 2.657, 11.01], [9.939, 8.738, 4.825], [4.582, 0.314, 0.116], [3.98, 3.782, 6.267], [1.649, 1.251, 7.606], [10.983, 4.295, 3.479], [2.596, 8.932, 0.211], [6.501, 3.073, 7.303], [2.865, 1.738, 4.879], [10.639, 7.391, 2.955], [8.063, 0.971, 7.236], [3.197, 6.948, 6.406], [8.209, 6.83, 4.415], [9.547, 5.244, 0.212], [8.166, 3.942, 5.364], [10.49, 0.9, 9.104]], "Si": [[6.917, 6.674, 3.384], [7.68, 0.337, 3.77], [9.788, 7.212, 4.336], [3.446, 0.603, 10.036], [7.646, 0.301, 8.652], [10.819, 0.273, 2.885], [4.668, 8.1, 2.522], [4.856, 10.631, 7.784], [4.235, 1.229, 4.174], [0.407, 4.976, 4.86], [10.236, 6.28, 10.094], [4.952, 6.311, 10.817]], "Sr": [[2.033, 8.053, 8.918], [9.446, 10.482, 6.258], [1.657, 6.85, 1.62], [8.937, 8.884, 1.539], [7.891, 5.752, 6.929], [2.377, 10.721, 5.95], [5.67, 3.28, 9.654], [1.946, 2.795, 2.824]]}}, "structure_relaxed_by_dft": {"cubic_cell_side_angstrom": 11.036, "positions_angstrom": {"Al": [[10.738, 4.197, 7.733], [7.96, 6.149, 0.29], [8.071, 2.597, 6.477], [3.785, 5.384, 6.997], [5.189, 2.521, 6.349], [5.669, 9.387, 5.005], [0.317, 9.098, 3.804], [9.936, 10.377, 9.779], [1.226, 9.956, 0.374], [1.044, 1.471, 9.165], [5.411, 7.611, 7.762], [9.421, 2.301, 9.324], [5.123, 0.29, 1.831], [2.517, 7.171, 4.841], [7.801, 8.497, 9.417]], "Hf": [[8.673, 1.402, 1.246], [7.184, 3.352, 3.71], [10.252, 3.803, 1.553], [2.211, 3.006, 6.794], [4.641, 9.124, 10.852], [1.95, 4.575, 10.031]], "N": [[8.279, 3.341, 2.068], [10.729, 1.776, 2.153], [0.492, 3.832, 6.094], [4.684, 7.237, 1.034], [5.841, 7.935, 3.725], [8.576, 9.985, 8.682], [3.628, 10.302, 8.971], [0.465, 9.931, 2.083], [5.045, 9.217, 6.779], [8.976, 7.43, 10.364], [6.803, 0.767, 2.354], [2.498, 4.639, 8.058], [0.86, 6.29, 10.211]], "O": [[6.231, 5.132, 3.551], [9.105, 10.971, 2.993], [8.089, 1.597, 4.722], [4.729, 9.597, 1.91], [0.519, 3.212, 9.085], [3.239, 7.665, 3.283], [9.227, 3.216, 7.797], [7.233, 10.181, 4.759], [10.004, 5.644, 8.453], [7.593, 6.722, 1.901], [4.581, 7.42, 9.479], [4.523, 0.969, 6.907], [1.254, 4.126, 0.927], [6.622, 8.973, 10.669], [1.8, 5.62, 4.354], [6.049, 0.032, 8.733], [4.494, 10.678, 4.429], [5.393, 5.889, 7.385], [7.116, 7.69, 8.058], [0.329, 9.445, 9.965], [0.264, 10.945, 4.41], [3.891, 5.03, 10.607], [1.811, 0.556, 10.598], [5.467, 2.201, 4.611], [1.474, 8.558, 4.989], [9.261, 10.787, 0.283], [3.969, 1.407, 2.579], [3.419, 2.167, 9.558], [6.438, 5.591, 10.564], [10.413, 6.143, 5.386], [7.798, 1.579, 9.708], [9.72, 2.632, 10.971], [9.835, 8.723, 4.818], [4.552, 0.312, 0.141], [4.003, 3.797, 6.152], [1.642, 1.225, 7.547], [10.883, 4.366, 3.409], [2.588, 8.875, 0.211], [6.509, 3.117, 7.264], [2.839, 1.755, 4.91], [10.575, 7.377, 2.968], [7.995, 0.981, 7.18], [3.179, 6.93, 6.42], [8.15, 6.75, 4.416], [9.518, 5.213, 0.159], [8.159, 3.957, 5.318], [10.444, 0.871, 9.02]], "Si": [[6.867, 6.609, 3.374], [7.657, 0.34, 3.763], [9.713, 7.186, 4.353], [3.41, 0.616, 10.017], [7.614, 0.326, 8.612], [10.81, 0.286, 2.86], [4.627, 8.035, 2.522], [4.827, 10.603, 7.765], [4.207, 1.224, 4.182], [0.372, 4.942, 4.829], [10.209, 6.27, 9.998], [4.933, 6.272, 10.743]], "Sr": [[2.018, 8.008, 8.833], [9.491, 10.514, 6.246], [1.63, 6.78, 1.603], [8.756, 8.88, 1.562], [7.816, 5.681, 6.968], [2.377, 10.587, 5.928], [5.664, 3.259, 9.597], [1.945, 2.851, 2.817]]}}, "run_times": ["melt and quench on the learned potential PET-MAD-S 1.6 (with VASP's single points, to correct its pressure), 6 runs (98 to 103 atoms): 4,845 to 5,221 s each on 4 vCPUs (AMD EPYC).", "r²SCAN+rVV10 relaxation in VASP, 6 runs (98 to 103 atoms): 314 to 1,509 s each on 16 vCPUs (AMD EPYC, Intel Xeon).", "r²SCAN response to a field in VASP, 4 runs (98 to 103 atoms): 838 to 1,613 s each on 16 vCPUs (AMD EPYC, Intel Xeon).", "r²SCAN+rVV10 force constants in VASP, 4 runs (98 to 103 atoms): 427 to 774 s each on 16 vCPUs (AMD EPYC).", "r²SCAN+rVV10 elastic constants in VASP, 6 runs (98 to 103 atoms): 950 to 1,367 s each on 16 vCPUs (AMD EPYC, Intel Xeon).", "HSE06 levels in VASP, 4 runs (98 to 103 atoms): 111 to 222 s each on 16 vCPUs (AMD EPYC, Intel Xeon).", "r²SCAN optical spectrum in VASP, 4 runs (98 to 103 atoms): 619 to 813 s each on 16 vCPUs (AMD EPYC)."]}